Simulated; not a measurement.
{"formula": "CuBSe2", "space_group": "I-42d", "property": "point defect", "of": {"defect": "interstitial B"}, "method": {"name": "HSE06 supercell at one k-point, with the atoms held where r²SCAN left them after a search in PBEsol, and corrected for its size", "program": "VASP 6.6.1, with our DFT code for the band gap and the permittivities, our DFT code for the step to the valence-band top, and pydefect 0.10.1 for the correction", "known_error": "This sort of defect wasn't checked systematically, but donors' levels deeper than 0.1 eV were 0.3 eV from measured ones on average, and anion vacancies' 0.5 eV. Any check of this hybrid's levels against measurement, here or in the notes, used r²SCAN's step from the supercell's highest filled level to the valence-band top. None was repeated with the hybrid's own step, which is used here. That step is calculated in our DFT code, and is taken to be the same in VASP."}, "notes": ["Each charge's spin was chosen in PBEsol, at a k-point that splits degenerate levels, so a higher one may be the true one. Only its likeliest places were calculated, so a lower one may have been missed. Only the nearest neighbours are listed, so longer bonds may be left out.", "The remaining notes are on the crystal's structure and ground state.", "r²SCAN puts Cu's and Ag's filled d levels too high, so such a compound's gap is typically 0.6 to 1.1 eV too narrow, and can close."], "caution": "Some of these results are doubtful; see the notes after them.", "values": {"host_band_gap_eV": 2.39, "stable_charges": [1, -1, -2, -3], "further_charges_may_be_stable": true, "transition_levels": [{"charges": "+1/-1", "above_valence_band_eV": 1.06, "below_conduction_band_eV": 1.33}, {"charges": "-1/-2", "above_valence_band_eV": null, "below_conduction_band_eV": null}, {"charges": "-2/-3", "above_valence_band_eV": null, "below_conduction_band_eV": null}]}, "structure": {"cell": {"a": 5.287, "c": 9.67}, "sites": [["Cu", "4a", 0, 0, 0], ["B", "4b", 0, 0, 0.5], ["Se", "8d", 0.2963, 0.25, 0.125]], "relaxed_in": "r²SCAN", "starting_structure": "a calculated one from the Materials Project"}, "ground_state": {"method": "r²SCAN", "program": "our DFT code", "energy_above_hull_meV_per_atom": 42, "magnetic_order": "none"}, "notes_on_the_results": {"notes": ["Charges from +3 to −3 were calculated, in a supercell of 48 atoms whose images lie 9.7 Å apart. There, at one mean-value k-point, away from Γ, VASP relaxed about 48 defect structures with PBEsol, and then, with r²SCAN, the best at each charge that the defect held. A relaxation stops, often at its first step in the second functional, once it is predicted to gain under 4 meV more in the first or 8 meV in the second, and that gain is counted. One that runs out of steps may have up to 50 meV left. The size correction (after Kumagai and Oba) uses a static permittivity of 9.9.", "VASP then ran HSE06 on eight of the defect's structures and on the perfect cell, with the atoms held. Those are the states that were stable in r²SCAN or might become so, and the hybrid hasn't tested any other charge. The valence-band top is the perfect cell's highest level, moved by HSE06's own step from its k-point to the true top, and the gap of 2.4 eV is HSE06's by our DFT code. The step from the perfect cell's highest filled level to the valence-band top is 0.47 eV, by two HSE06 runs in our DFT code on r²SCAN's structures: the perfect supercell at its one k-point, and the crystal's own cell on a k-mesh. Having only one k-point shifts that level, usually downwards through the exact exchange, and counting the step from it cancels that error.", "As the Fermi level rises through the gap, the defect's charge goes from +1 to −1, then −2, then −3. (+1/−1) lies 1.06 eV above the valence-band top and 1.33 eV below the conduction-band bottom. It takes more than one electron at once (negative U), and there the charge 0 lies 0.13 eV higher.", "At a charge of +1, it has 1 B at 1.59 Å and 1 Se at 1.91 Å, and one B atom has moved 0.8 Å away from it. At a charge of −1, it has 2 B at 1.70 Å and 1 Se at 1.88 Å, and one Se atom has moved 1.2 Å away from it. At a charge of −2, with one unpaired electron and 49% of the atoms' spin on two B and one Cu, it has 2 B at 1.62 to 1.66 Å, 1 Se at 1.90 Å and 1 Cu at 2.26 Å, and one B atom has moved 1.6 Å towards it. At a charge of −3, it has 2 B at 1.58 to 1.66 Å, 1 Se at 1.90 Å and 1 Cu at 2.20 Å, and one B atom has moved 1.7 Å towards it.", "Where this defect's charge is −2 or −3, an atom has left its site, or a carrier lies some way off, so the defect has no clear centre. The size correction's point charge is then put at whichever of several places, among the defect's parts, makes the correction largest. One point charge describes so extended a defect only roughly, so those energies and their levels are less sure.", "At a charge of −3 at least one starting structure didn't settle, or rearranged the whole cell, and is left out.", "The charge −2 is stable by only 0.06 eV, which is within this method's error, so it may not be stable at all.", "The search started with this B in the crystal's open spaces, in a bond, and sharing a site with an atom of each element, though the outermost charges may have begun only in the open spaces. Where that left a charge with several likely forms, r²SCAN relaxed each, and chose among them. At 0 and −1 the hybrid was also run on a form or spin that lay a little higher, and took the lower by its own energies. A lower form that none of the starts leads to isn't ruled out.", "At one or more charges, the potentials at the distant atoms, on which the correction for the supercell's size is aligned, disagree among themselves. So that correction is unusually uncertain there, and the values that it's likeliest to spoil aren't given."]}, "run_times": {"this_property": ["Our DFT code, r²SCAN single point (8 atoms, 75 k-points): 4 s on 4 vCPUs (AMD EPYC).", "Our DFT code, HSE06 single point with band energies (8 atoms, 75 k-points, bands at 2 k-points): 17 s on 16 vCPUs (AMD EPYC).", "Our DFT code, r²SCAN single point with band energies (8 atoms, 147 k-points, bands at 4 k-points): 13 s on 4 vCPUs (AMD EPYC).", "Our DFT code, r²SCAN DFPT Γ-point phonons, permittivity and Born charges with their ground state (8 atoms, 5×5×5 k-mesh, 5×5×5 k-mesh for the density and further k-points of its own for the field's response): 31 s on 16 vCPUs (Intel Xeon).", "pydefect, finite-size charge corrections, 65 runs: 1 to 4 s each on 4 vCPUs, summing to 2.9 min.", "Our DFT code, HSE06 single point of the perfect supercell for the step to the valence-band top (48 atoms, 1 k-point): 12 s on 16 vCPUs (Intel Xeon).", "Our DFT code, HSE06 single point with band edges for the step to the valence-band top (8 atoms, 180 k-points): 16 s on 16 vCPUs (Intel Xeon).", "Its runs, timed or not, include those on the perfect crystal, and the semilocal search for the defect's structures."]}}